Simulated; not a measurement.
{"formula": "C13H10ClFO3S2", "space_group": "P-1", "property": "refractive index and optical absorption", "method": {"name": "r²SCAN+rVV10 by independent particles, moved to HSE06's gap, without excitons, local fields, phonons or spin–orbit coupling", "program": "dft", "known_error": "In our tests on three crystals of molecules or rare-gas atoms the refractive index was 6 to 9% too high, partly because their relaxed cells are denser than the measured ones."}, "notes": ["Local fields, which are strong in a molecule or a molecular ion, would lower the index most along its bonds, and can halve the birefringence, though they hardly changed a carbonate's.", "The onsets rest on HSE06's gap, which is too narrow in such crystals, and leave out excitons, which lower a real edge and so take back much of that error, or reverse it. In our two tests, that gap lay 0.3 and 0.4 eV above the measured edge of absorption.", "Coordinates of k are in the reciprocal axes of the conventional cell.", "The remaining notes are on the crystal's structure and ground state.", "In a crystal of molecules, the gap in r²SCAN+rVV10 was typically 35 to 45% narrower than by G₀W₀ in our tests."], "structure": {"cell": {"a": 7.49, "b": 9.217, "c": 9.953, "alpha": 87.32, "beta": 81.94, "gamma": 72.06}, "sites": [["C", "2i", 0.0243, 0.0502, 0.1745], ["C", "2i", 0.068, 0.7179, 0.0116], ["C", "2i", 0.0636, 0.4456, 0.7856], ["C", "2i", 0.1226, 0.2111, 0.0036], ["C", "2i", 0.1657, 0.878, 0.8397], ["C", "2i", 0.1674, 0.0931, 0.0987], ["C", "2i", 0.2099, 0.3336, 0.351], ["C", "2i", 0.2127, 0.7612, 0.9326], ["C", "2i", 0.2242, 0.2029, 0.4525], ["C", "2i", 0.2407, 0.358, 0.8111], ["C", "2i", 0.2805, 0.2521, 0.9226], ["C", "2i", 0.3291, 0.7332, 0.4363], ["C", "2i", 0.4099, 0.3794, 0.7236], ["H", "2i", 0.1442, 0.2426, 0.5513], ["H", "2i", 0.1717, 0.1158, 0.4161], ["H", "2i", 0.2674, 0.4192, 0.3841], ["H", "2i", 0.2356, 0.6918, 0.3844], ["H", "2i", 0.2834, 0.2917, 0.2511], ["H", "2i", 0.3146, 0.0332, 0.1081], ["H", "2i", 0.2562, 0.8468, 0.4762], ["H", "2i", 0.3597, 0.7087, 0.946], ["H", "2i", 0.3715, 0.1504, 0.4682], ["H", "2i", 0.3816, 0.6547, 0.5173], ["O", "2i", 0.4438, 0.198, 0.9507], ["O", "2i", 0.4457, 0.4994, 0.7089], ["O", "2i", 0.5137, 0.2514, 0.659], ["S", "2i", 0.0415, 0.584, 0.6587], ["S", "2i", 0.1445, 0.5716, 0.1274], ["Cl", "2i", 0.337, 0.9404, 0.7439], ["F", "2i", 0.0662, 0.9356, 0.2643]], "relaxed_in": "r²SCAN+rVV10", "starting_structure": "a measured one from the Crystallography Open Database"}, "values": {"refractive_index_at_long_wavelengths": 1.88, "electronic_permittivity": 3.54, "refractive_index_at_589_nm": 1.97, "refractive_index_at_589_nm_by_polarisation": {"at 43° from c": 1.6, "at 16° from a": 2.08, "at 47° from b": 2.18}, "birefringence_at_long_wavelengths": 0.476, "birefringence_at_589_nm": 0.583, "abbe_number": 12, "onset_of_direct_absorption_at_1_per_μm_eV": 3.47, "onset_above_band_gap_eV": 0.1, "onset_of_direct_absorption_at_10_per_μm_eV": 3.65, "direct_absorption_at_589_nm_per_μm": 0, "efficiency_of_an_ideal_solar_cell_0.5_μm_thick_by_direct_absorption_percent": 1.3}, "ground_state": {"method": "r²SCAN+rVV10", "program": "dft", "energy_above_hull_meV_per_atom": 258, "magnetic_order": "none"}, "notes_on_the_results": {"notes": ["Every transition is moved up by 0.69 eV, which makes the least direct gap 3.47 eV, as in HSE06. The band gap in HSE06 is 3.37 eV, and without phonons nothing is absorbed between the two.", "The transition across r²SCAN+rVV10's least direct gap, at a point near k = (0.39, 0.22, −0.09), is weak: its Kane energy 2|p|²/m is 0.30 eV, as a mean over polarisations. The first transition at that point whose mean Kane energy is 1 eV or more lies 0.22 eV higher.", "Some polarisation reaches 1 per μm at 3.47 eV, and at 3.74 eV all of them do, a spread of 0.26 eV. The first polarisation lies at 50° from a and the last at 40° from b, 88° apart.", "Up to 10 eV, the mean ε₂, smoothed by 0.1 eV, has peaks of 4.6 at 3.9 eV, 2.4 at 5.2 eV, 1.7 at 5.9 eV and 1.5 at 8.0 eV.", "The remaining notes are on the crystal's structure and ground state.", "Its volume ends 7% smaller than in the measured structure from which it began. The calculation leaves out thermal and zero-point expansion."]}, "run_times": {"this_property": ["HSE06 single point with band energies (60 atoms, 18 k-points, bands at 7 k-points): 96 s on 32 vCPUs (Intel Xeon).", "r²SCAN+rVV10 single point with independent-particle optics (60 atoms, 32 k-points, 258 bands, k·p interpolation between the k-points): 32 s on 16 vCPUs (AMD EPYC).", "r²SCAN+rVV10 single point with independent-particle optics (60 atoms, 32 k-points, 1 k-point for the optics, 86 empty bands): 24 s on 16 vCPUs (AMD EPYC).", "Together these used 66 vCPU-minutes."]}}